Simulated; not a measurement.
{"formula": "Cs2AmO2F4", "space_group": "C2/m", "property": "electric field gradients and quadrupole couplings", "method": {"name": "r²SCAN", "program": "dft", "known_error": "In our tests on 74 crystals, none a known magnet or with a U, 83 quadrupole couplings lay typically 10% from the measured ones, but small ones can be far off, and in four salts with nearly degenerate d orbitals Fe's Mössbauer splittings were mostly 1.6 to 3 times too large."}, "notes": ["The gradients are for atoms at rest. Vzz is the tensor's principal value of largest size. A coupling is the size of eQVzz/h, for the isotope's tabulated quadrupole moment Q (Stone, IAEA, INDC(NDS)-0833, 2021).", "Spin–orbit coupling is left out, which can move the gradients at and beside Am. In our tests it moved some heavy elements' by next to nothing, and Bi's in Bi₂Se₃ by over half.", "The gradients are those of the magnetic state, whose order, uneven filling of the orbitals or slight distortion can give a site a gradient or an asymmetry that the structure's symmetry forbids. Where it makes a site's atoms differ, the largest is given. An NQR line leaves out the hyperfine field of that order, which would split it.", "The remaining notes are on the crystal's structure and ground state.", "Nearly all the compounds of Am from which the hull is built are copies of like elements' compounds, so a missing competing phase is likelier than usual.", "A partly filled 5f shell has several states in r²SCAN, and a calculation can end in one that is up to 0.1 eV per atom above the lowest, with another gap and another ranking of the magnetic orders. In our tests against measurement, r²SCAN bound trivalent americium too weakly, by about 0.8 eV for each Am atom, and tetravalent by 0.4. So it can make americium divalent where it really isn't.", "r²SCAN puts the filled 5f levels of americium too high and the empty ones too low, so the real gap may be much wider than r²SCAN's, as it was by 1.5 to 2 eV in our tests of three dioxides.", "With spin–orbit coupling a gap in r²SCAN is usually too narrow, so it needn't be nearer the real one than the gap without.", "r²SCAN can choose the wrong magnetic order, or give one to a crystal that really has none."], "caution": "The crystal's structure or ground state is in some doubt; see the notes after the results.", "values": {"sites": {"Cs": {"Vzz_1e21_V_per_m2": -3.44, "asymmetry": 0.74, "isotope": "133Cs", "quadrupole_coupling_size_MHz": 0.286, "highest_NQR_line_MHz": 0.058}, "Am": {"Vzz_1e21_V_per_m2": null}, "O": {"Vzz_1e21_V_per_m2": 4.32, "asymmetry": 0.21, "Vzz_axis": "towards a neighbouring Am", "isotope": "17O", "quadrupole_coupling_size_MHz": 2.67, "highest_NQR_line_MHz": 0.795}, "F": {"Vzz_1e21_V_per_m2": 5.06, "asymmetry": 0.63}}}, "structure": {"cell": {"a": 10.924, "b": 6.766, "c": 4.903, "beta": 90.5}, "sites": [["Cs", "4i", 0.3423, 0, 0.7034], ["Am", "2a", 0, 0, 0], ["O", "4i", 0.1214, 0, 0.2369], ["F", "8j", 0.0912, 0.2465, 0.7884]], "relaxed_in": "r²SCAN", "starting_structure": "a guess, made by putting other elements into another crystal's structure, with its cell estimated from like compounds, by learned potentials and a fit to DFT's volumes"}, "ground_state": {"method": "r²SCAN", "program": "dft", "energy_above_hull_meV_per_atom": 0, "magnetic_order": "ferromagnetic", "kind_of_order_is_decided_in_this_method": false}, "notes_on_the_results": {"notes": ["In 10²¹ V/m², Vzz comes out as +167 (asymmetry 0.49) at Am. That isn't given as a value, since the f shell may be partly filled, and this calculation can't be relied on for which of its orbitals are filled.", "By Löwdin's projections, O's p orbital along the axis of Vzz holds 1.40 electrons, and the two across it 1.50 each on average. These counts move charge from anions to cations, so they compare only between sites with like neighbours, and to about 0.03 electron. In our tests an imbalance of under 0.2 electron followed the gradient poorly.", "The remaining notes are on the crystal's structure and ground state.", "The ground state's moments on americium are the spins alone, without the orbital moments that spin–orbit coupling brings. The real moments on americium, and their order, may be quite different, or they may vanish.", "The magnetic order is undecided, since the lowest states are too close to rank with confidence."]}, "run_times": {"this_property": ["r²SCAN single point with electric field gradients (9 atoms, 240 k-points, spin-polarised): 26 s on 16 vCPUs (Intel Xeon).", "r²SCAN single point (9 atoms, 240 k-points, spin-polarised): 27 s on 16 vCPUs (Intel Xeon).", "Together these used 14 vCPU-minutes."]}}